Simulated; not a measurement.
{"formula": "C12H10Br3N2Sb", "space_group": "P-1", "property": "orbital make-up of the electronic states", "method": {"name": "r²SCAN+rVV10, with Löwdin's projections of the states", "program": "our DFT code", "known_error": "In our tests on 61 crystals, our DFT code and VASP agreed within 0.05 eV on a centre and 1 point on a share nine times in ten, but another choice of orbitals often changes a share by 10 to 60% of itself, and typically moves a centre by 0.1 eV, or by 0.3 for an early metal's d and 0.7 for a metal's p."}, "notes": ["Our DFT code projects the states on free atoms' orbitals, made orthogonal by Löwdin's method, and our own script averages over energy, so counts and shares are approximate.", "A shell's centre is the mean energy of the middle 80% of its filled states, over all its element's atoms, and its marks are the means around their 10% and 90% points. Its count includes its share of the bonds, so a formally empty shell has one too.", "Energies are from the valence-band top, and states are counted down to −12 eV, or −17 for Sb 5s. A shell may have gaps between its marks, so its centre is a mean and needn't be a level. Weight in a distant band can pull a mark far out, and the centre too.", "The shares of the highest filled and the lowest empty state are means over any states that are degenerate with them. Those within 0.3 eV can differ, since a flatter band nearby can outweigh that state.", "The rest of the states lies in shells that aren't named, such as most elements' outer s, or in no orbital, as between the atoms.", "These states are calculated without spin–orbit coupling, which would split Br 4p and Sb 5p.", "The remaining notes are on the crystal's structure and ground state.", "The gap in r²SCAN+rVV10 is typically 20 to 30% too narrow, by our tests."], "caution": "Some of these results are doubtful; see the notes after them.", "structure": {"cell": {"a": 9.009, "b": 9.096, "c": 9.814, "alpha": 67.01, "beta": 80.75, "gamma": 76.36}, "sites": [["N", "2i", 0.13, 0.0819, 0.2173], ["N", "2i", 0.2356, 0.2642, 0.735], ["H", "2i", 0.0357, 0.7435, 0.732], ["H", "2i", 0.091, 0.3612, 0.8775], ["H", "2i", 0.1455, 0.4262, 0.2586], ["H", "2i", 0.2675, 0.5275, 0.8865], ["H", "2i", 0.3095, 0.9191, 0.1651], ["H", "2i", 0.3295, 0.4975, 0.3166], ["H", "2i", 0.3941, 0.1797, 0.5927], ["H", "2i", 0.4122, 0.667, 0.4061], ["H", "2i", 0.4275, 0.6829, 0.8514], ["H", "2i", 0.5077, 0.0777, 0.1473], ["C", "2i", 0.0856, 0.2219, 0.2412], ["C", "2i", 0.1881, 0.3154, 0.2363], ["C", "2i", 0.202, 0.3605, 0.8147], ["C", "2i", 0.2792, 0.0324, 0.1844], ["C", "2i", 0.3015, 0.4526, 0.8195], ["C", "2i", 0.3446, 0.265, 0.2039], ["C", "2i", 0.3713, 0.2579, 0.6566], ["C", "2i", 0.3882, 0.1209, 0.1749], ["C", "2i", 0.4395, 0.4671, 0.2602], ["C", "2i", 0.4454, 0.4448, 0.7401], ["C", "2i", 0.4612, 0.3529, 0.2001], ["C", "2i", 0.4783, 0.3442, 0.6572], ["Sb", "2i", 0.0495, 0.0812, 0.7701], ["Br", "2i", 0.0943, 0.682, 0.4459], ["Br", "2i", 0.1817, 0.7729, 0.0213], ["Br", "2i", 0.2364, 0.9584, 0.5936]], "relaxed_in": "r²SCAN+rVV10", "starting_structure": "a measured one from the Crystallography Open Database"}, "values": {"filled_shells": {"N 2p": {"electrons_per_atom": 3.5, "centre_eV": -5.23, "lower_mark_eV": -10.6, "upper_mark_eV": -1.7}, "H 1s": {"electrons_per_atom": 0.7, "centre_eV": -6.33, "lower_mark_eV": -10.3, "upper_mark_eV": -3.7}, "C 2p": {"electrons_per_atom": 2.7, "centre_eV": -5.36, "lower_mark_eV": -9.8, "upper_mark_eV": -1.7}, "Sb 5s": {"electrons_per_atom": 1.9, "centre_eV": -7.38, "lower_mark_eV": -11.5, "upper_mark_eV": -0.2}, "Sb 5p": {"electrons_per_atom": 1.8, "centre_eV": -3.56, "lower_mark_eV": -5.5, "upper_mark_eV": -2.3}, "Br 4p": {"electrons_per_atom": 5.4, "centre_eV": -1.81, "lower_mark_eV": -3.7, "upper_mark_eV": -0.8}}, "shares_within_0.3_eV_of_the_valence_band_top_percent": {"Br 4p": 61, "Sb 5s": 18, "N 2p": 9, "C 2p": 5, "Sb 5p": 2, "H 1s": 1, "the rest": 4}, "shares_within_0.3_eV_of_the_conduction_band_bottom_percent": {"C 2p": 75, "N 2p": 19, "Br 4p": 2, "Sb 5p": 1, "the rest": 3}, "shares_of_the_highest_filled_state_percent": {"Br 4p": 60, "Sb 5s": 17, "N 2p": 9, "C 2p": 7, "Sb 5p": 2, "H 1s": 1, "the rest": 4}, "shares_of_the_lowest_empty_state_percent": {"C 2p": 75, "N 2p": 19, "Br 4p": 1, "Sb 5p": 1, "the rest": 3}}, "ground_state": {"method": "r²SCAN+rVV10", "program": "our DFT code", "energy_above_hull_meV_per_atom": 221, "magnetic_order": "none"}, "notes_on_the_results": {"notes": ["What a shell has below the lowest energy that is counted, as in the 2s bands of N, O and F, is left out, so its count can be short. That limit may run through a band here, so the marks and centres of N 2p and H 1s may depend on it."]}, "run_times": {"this_property": ["Our DFT code, r²SCAN+rVV10 single point with density of states (56 atoms, 3×3×3 k-mesh, 294-point k-mesh for the density of states): 2.3 min on 16 vCPUs (AMD EPYC)."]}}